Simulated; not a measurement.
{"formula": "Y3TiFe8", "space_group": "R3m", "property": "plasma frequency and Fermi velocity", "method": {"name": "r²SCAN", "program": "The DFT code and BoltzTraP2 26.3.1", "known_error": "In our tests on 28 metals, its plasma frequencies missed the measured ones by 13% in the median and were mostly too high, most of all in the magnets Fe and FeSn, at 1.7 and 2.6 times the measured."}, "notes": ["BoltzTraP2 interpolated the bands from 132 irreducible k-points. The sums over the Fermi surface are at 300 K, without spin–orbit coupling. The plasma frequency is Drude's, unscreened. All electrons are taken to have one mean free path λ, which isn't calculated. Correlations that make electrons heavier are left out.", "These are the figures of the magnetic order that is given, and can change much with that order.", "The remaining notes are on the crystal's structure and ground state.", "r²SCAN puts the magnetic metals Cr, Fe and Co too low in energy beside many of their compounds, so one that has been made can seem unstable, most of all where that element is among its competing phases.", "r²SCAN can give a metal moments that are too large, or that the real one lacks, and can choose the wrong order."], "values": {"plasma_frequency_eV": 2.88, "rms_fermi_velocity_1e5_m_per_s": 3.28, "resistivity_times_mean_free_path_1e-16_ohm_m2": 25.3, "lowest_plasma_frequency_eV": 2.77, "highest_plasma_frequency_eV": 2.92, "resistivity_times_mean_free_path_along_best_axis_1e-16_ohm_m2": 24.8, "resistivity_times_mean_free_path_along_worst_axis_1e-16_ohm_m2": 26.5, "spin_polarisation_of_current_percent": 66}, "structure": {"cell": {"a": 5.12, "c": 25.075}, "sites": [["Y", "3a", 0, 0, 0], ["Y", "3a", 0, 0, 0.1264], ["Y", "3a", 0, 0, 0.5038], ["Ti", "3a", 0, 0, 0.6276], ["Fe", "3a", 0, 0, 0.3137], ["Fe", "3a", 0, 0, 0.8142], ["Fe", "9b", 0.1663, 0.8337, 0.8994], ["Fe", "9b", 0.1679, 0.8321, 0.3949]], "relaxed_in": "r²SCAN", "starting_structure": "a calculated one from the Alexandria database"}, "ground_state": {"method": "r²SCAN", "program": "dft", "energy_above_hull_meV_per_atom": 47, "magnetic_order": "ferrimagnetic"}, "notes_on_the_results": {"notes": ["The plasma frequency is 2.92 eV in the ab plane and 2.77 along c, with a root mean square of 2.88.", "The resistivity times λ is 24.8 × 10⁻¹⁶ Ω m² in the ab plane and 26.5 along c, with a harmonic mean of 25.3.", "The mean plasma frequency is 2.62 eV for the majority spin and 1.18 eV for the minority spin, which add in squares. In these sums the two spins have 0.14 and 0.32 states per eV and atom, with root-mean-square velocities of 5.36 and 1.63 × 10⁵ m/s. With one relaxation time, the current's spin polarisation is 66%, in favour of the majority spin."]}, "run_times": {"this_property": ["r²SCAN single point with band energies, 3 runs (12 atoms, 500 k-points, spin-polarised): from 25 s (bands at 58 k-points) to 66 s (bands at 320 k-points) on 16 vCPUs (AMD EPYC), summing to 2.1 min.", "BoltzTraP2, band interpolation and Boltzmann transport, 2 runs (12 atoms, 15 bands): 8 s (58 irreducible k-points) and 8 s (132 irreducible k-points) on 4 vCPUs (AMD EPYC).", "Together these used 35 vCPU-minutes."]}}